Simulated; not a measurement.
{"formula": "Cu2InAlS4", "space_group": "I-42m", "property": "refractive index and optical absorption", "method": {"name": "r²SCAN by independent particles, moved to HSE06's gap, without excitons, local fields, phonons or spin–orbit coupling", "program": "dft", "known_error": "In our tests on 54 crystals with direct gaps over 1.2 eV, it missed the refractive index measured below the gap by 3% on average, while Abbe numbers were about a quarter too high, and absorption near the edge was often only half the measured."}, "notes": ["The onsets share the error of HSE06's gap. In our tests on 80 compounds of Cu or Ag, HSE06 missed the measured gap by 0.35 eV on average, and was usually too narrow.", "The remaining notes are on the crystal's structure and ground state.", "r²SCAN puts Cu's and Ag's filled d levels too high, so such a compound's gap is typically 0.6 to 1.1 eV too narrow, and can close."], "caution": "Some of these results are doubtful; see the notes after them.", "values": {"refractive_index_at_long_wavelengths": 2.49, "electronic_permittivity": 6.2, "refractive_index_at_589_nm": 2.71, "refractive_index_at_589_nm_by_polarisation": {"across c": 2.65, "along c": 2.83}, "birefringence_at_long_wavelengths": 0.04, "birefringence_at_589_nm": 0.177, "abbe_number": null, "onset_of_direct_absorption_at_1_per_μm_eV": 1.8, "onset_above_band_gap_eV": 0.04, "onset_of_direct_absorption_at_10_per_μm_eV": 3.02, "direct_absorption_at_589_nm_per_μm": 3.1, "efficiency_of_an_ideal_solar_cell_0.5_μm_thick_by_direct_absorption_percent": 25.3}, "structure": {"cell": {"a": 5.416, "c": 10.736}, "sites": [["Cu", "4d", 0, 0.5, 0.25], ["In", "2a", 0, 0, 0], ["Al", "2b", 0, 0, 0.5], ["S", "8i", 0.2324, 0.2324, 0.3688]], "relaxed_in": "r²SCAN", "starting_structure": "a calculated one from the Alexandria database"}, "ground_state": {"method": "r²SCAN", "program": "dft", "energy_above_hull_meV_per_atom": 4, "magnetic_order": "none"}, "notes_on_the_results": {"notes": ["Every transition is moved up by 0.87 eV, which makes the least direct gap 1.76 eV, as in HSE06. That is also its band gap.", "The transition across r²SCAN's least direct gap, at Γ, is allowed: its Kane energy 2|p|²/m is 1.5 eV, as a mean over polarisations (2.3 across c and 0.00 along c). That is summed over the 2 transitions within about 0.03 eV of the lowest.", "Some polarisation reaches 1 per μm at 1.78 eV, and at 2.01 eV all of them do, a spread of 0.23 eV. By axis, it is first reached at 1.78 eV across c and 2.01 eV along c.", "Up to 9 eV, the mean ε₂, smoothed, has peaks of 9.3 at 6.2 eV and 8.4 at 8.2 eV.", "Light of 589 nm lies above the direct gap, so the index there is the real part of a complex one, which we haven't tested and which can change fast with the wavelength. The mean index rises by 0.0161 from 656 to 486 nm, for an Abbe number of 106.4, which doesn't count, since the crystal absorbs at or near those wavelengths.", "Sunlight (AM1.5G) offers 20.8 mA/cm² above the band gap of 1.76 eV, of which a film 500 nm thick on a mirror, with no reflection at its front, absorbs 18.8. With only the radiative loss of a perfect absorber with that gap, a film's efficiency would be 25.3%."]}, "run_times": {"this_property": ["HSE06 single point with band energies (8 atoms, 5×5×5 k-mesh, bands at 1 k-point): 43 s on 16 vCPUs (Intel Xeon).", "r²SCAN single point with independent-particle optics, 2 runs (8 atoms, 200 k-points): 24 s (1 k-point for the optics, 12 empty bands) and 2.0 min (31 empty bands) on 4 vCPUs.", "Together these used 21 vCPU-minutes."]}}